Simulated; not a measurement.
{"formula": "Ca3SnO", "space_group": "Pm-3m", "property": "spin–orbit splittings at the band edges", "method": {"name": "r²SCAN with spin–orbit coupling", "program": "dft", "known_error": "In our tests on 11 semiconductors with no atom heavier than tellurium, r²SCAN's split-off energies were typically 5% under the measured ones (in Carrier and Wei, arXiv:cond-mat/0403409), while its gaps are usually too narrow, and its spin splittings have had only one test against measurement (Sakano et al., arXiv:1205.3005)."}, "notes": ["The bands, and so the gap, were made self-consistent with spin–orbit coupling, with no atom moved.", "The remaining notes are on the crystal's structure and ground state.", "With spin–orbit coupling a gap in r²SCAN is usually too narrow, so it needn't be nearer the real one than the gap without."], "caution": "The crystal's structure or ground state is in some doubt; see the notes after the results.", "structure": {"cell": {"a": 4.817}, "sites": [["Ca", "3c", 0, 0.5, 0.5], ["Sn", "1a", 0, 0, 0], ["O", "1b", 0.5, 0.5, 0.5]], "relaxed_in": "r²SCAN", "starting_structure": "a measured one from the Crystallography Open Database"}, "values": {"r²SCAN_gap_without_the_coupling_eV": 0.14, "r²SCAN_gap_with_the_coupling_eV": 0.0}, "ground_state": {"method": "r²SCAN", "program": "dft", "energy_above_hull_meV_per_atom": 0, "magnetic_order": "none"}, "notes_on_the_results": {"notes": ["With the coupling any gap is under 0.05 eV in this functional, so there are no band edges to tell of.", "HSE06 with the coupling keeps a gap, of 0.23 eV.", "The remaining notes are on the crystal's structure and ground state.", "In r²SCAN, a gap as narrow as this crystal's is often half the real one, or less."]}, "run_times": {"this_property": ["r²SCAN+SOC single point with band energies (5 atoms, 128 k-points, with a search for the band edges): 15 s on 16 vCPUs (AMD EPYC)."]}}